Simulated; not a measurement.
{"formula": "Ca3CoIn3Sn2", "space_group": "P-62m", "property": "altermagnetism and spin splitting", "method": {"name": "r²SCAN", "program": "dft", "known_error": "Its classing of a given order agreed with a second analysis for all 137 antiferromagnets in our tests, so it is as sure as the calculated order and structure."}, "notes": ["The values leave out spin–orbit coupling.", "The remaining notes are on the crystal's structure and ground state.", "r²SCAN puts the magnetic metals Cr, Fe and Co too low in energy beside many of their compounds, so one that has been made can seem unstable, most of all where that element is among its competing phases."], "caution": "The crystal's structure or ground state is in some doubt; see the notes after the results.", "values": {"is_altermagnet": false, "largest_spin_moment_within_a_sphere_μB": 1.36}, "structure": {"cell": {"a": 8.078, "c": 3.939}, "sites": [["Ca", "3f", 0.3857, 0, 0], ["Co", "1a", 0, 0, 0], ["In", "3g", 0.7661, 0, 0.5], ["Sn", "2d", "1/3", "2/3", 0.5]], "relaxed_in": "r²SCAN", "starting_structure": "a calculated one from the Alexandria database"}, "ground_state": {"method": "r²SCAN", "program": "dft", "energy_above_hull_meV_per_atom": 121, "magnetic_order": "antiferromagnetic"}, "notes_on_the_results": {"notes": ["In the calculated order, spins are opposed in all of the Co–Co pairs at 3.94 Å. The real crystal's pattern can be another.", "It isn't an altermagnet, since a translation takes one spin's atoms to the other's, which makes the two spins' bands the same at every k-point. None of the orders that were searched is one.", "The remaining notes are on the crystal's structure and ground state.", "Only some starts reach its moments, and DFT often gives such a metal moments that the real one lacks, so this one's may not be real."]}}